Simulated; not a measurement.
{"material": "amorphous B₀.₇Y₀.₃O₁.₅ on GaN", "family": "amorphous insulators on GaN and silicon carbide", "design": {"channel": "GaN", "host": "B", "guest": "Y", "share": 0.3, "nitrogen": 0}, "what": "one periodic stack of amorphous B₀.₇Y₀.₃O₁.₅ and GaN(0001), with two interfaces", "formula": "Ga120Y15B35H18N120O84", "method": "Quenched from the melt with the learned potential PET-MAD, and partly relaxed in r²SCAN with the channel's inner planes held. The barriers use this stack's line-up, HSE06 edges for the channel, and dielectric-dependent PBE0 edges for the vibrating glass. The channel is two mirrored halves, whose backs are capped with hydrogen and face each other across a gap.", "check_against_measurements": {"summary": "Barriers for holes were compared with 18 photoemission values from three groups, mostly of simple oxides on GaN. A change of insulator within one group's values was 0.63 eV off, against 1.03 eV for predicting no change, but among the metal oxides alone it was hardly better than predicting no change. Barriers for electrons failed the same check (1.6 eV off, no better than no change), and oxynitrides, the interface's own dipole and the other properties are unchecked.", "properties": {"barrier for holes": {"bar": "missed, with an error in a change of 0.63 eV, where 0.5 was allowed and predicting no change gives 1.03", "least_change_taken_as_resolved": "0.65 eV"}}, "failed": {"barrier for electrons": "an error in a change of 1.63 eV, against a bar of 0.50 and 1.60 for predicting no change"}}, "known_limit": "Against 12 measured cases on GaN and SiC, ten of this method's conduction edges were within about 0.8 eV, as often high as low. MgO's was about 3 eV too low, and that of an oxide of Al and Ti 1.5 eV too high. So a change in the barrier for electrons between insulators was no better than predicting none.", "caveats": ["By our own rule, a cell is partly crystallised if its cations' strongest Bragg peak is over half a perfect crystal's. Glassy ones have 0.15 to 0.4 of it, and some lie between.", "The hybrid's gaps of these glasses can miss those of real films by about 2 eV either way. Silica's is 9.9 eV against a measured 8.9 (Afanas'ev and Stesmans, 2000), and MgO's barriers on GaN are 2.3 eV for holes and 0.1 for electrons, against a measured 1.2 and 2.8 (Supardan and colleagues, 2019)."], "quench_ps": 14.1, "partly_crystallised": false, "strongest_bragg_peak_of_the_cations": 0.185, "barriers_ev": {"electrons": 3.051, "holes": 1.895}, "r2scan_gap_at_one_k_point_ev": 2.162, "largest_force_left_ev_angstrom": 0.11, "structure_from_learned_potential": {"lattice_angstrom": [[9.567, 5.524, 0.0], [-9.567, 5.524, 0.0], [0.0, 0.0, 49.041]], "sites_fractional": [["Ga", 0.9955, 0.4936, 0.5719], ["Ga", 0.1703, 0.8356, 0.5721], ["Ga", 0.9953, 0.9937, 0.5737], ["Ga", 0.1683, 0.3363, 0.5722], ["Ga", 0.3314, 0.6611, 0.5718], ["Ga", 0.3301, 0.1592, 0.573], ["Ga", 0.4971, 0.4966, 0.57], ["Ga", 0.6608, 0.8293, 0.5718], ["Ga", 0.5014, 0.9953, 0.5723], ["Ga", 0.6632, 0.3379, 0.5732], ["Ga", 0.8364, 0.6685, 0.5678], ["Ga", 0.8358, 0.1691, 0.5718], ["N", 0.1626, 0.6635, 0.5604], ["N", 0.3378, 0.9984, 0.5585], ["N", 0.1623, 0.1633, 0.561], ["N", 0.3336, 0.4979, 0.5575], ["N", 0.4955, 0.828, 0.558], ["N", 0.4942, 0.3266, 0.5589], ["N", 0.6663, 0.6663, 0.5584], ["N", 0.8309, 0.9982, 0.5601], ["N", 0.6669, 0.1701, 0.5607], ["N", 0.8318, 0.4975, 0.5584], ["N", 0.0052, 0.8371, 0.5578], ["N", 0.0017, 0.3332, 0.558], ["Ga", 0.1662, 0.6664, 0.5198], ["Ga", 0.3343, 1.0, 0.5193], ["Ga", 0.166, 0.1662, 0.5202], ["Ga", 0.3331, 0.4997, 0.5186], ["Ga", 0.4991, 0.8326, 0.5189], ["Ga", 0.4991, 0.3317, 0.5193], ["Ga", 0.666, 0.667, 0.5187], ["Ga", 0.8335, 0.9998, 0.5198], ["Ga", 0.6665, 0.1673, 0.52], ["Ga", 0.8331, 0.4986, 0.5188], ["Ga", 0.002, 0.8352, 0.5186], ["Ga", 0.0007, 0.3335, 0.5189], ["N", 0.0, 0.5, 0.5061], ["N", 0.1667, 0.8333, 0.5061], ["N", 0.0, 0.0, 0.5061], ["N", 0.1667, 0.3333, 0.5061], ["N", 0.3333, 0.6667, 0.5061], ["N", 0.3333, 0.1667, 0.5061], ["N", 0.5, 0.5, 0.5061], ["N", 0.6667, 0.8333, 0.5061], ["N", 0.5, 0.0, 0.5061], ["N", 0.6667, 0.3333, 0.5061], ["N", 0.8333, 0.6667, 0.5061], ["N", 0.8333, 0.1667, 0.5061], ["Ga", 0.0, 0.5, 0.4662], ["Ga", 0.1667, 0.8333, 0.4662], ["Ga", 0.0, 0.0, 0.4662], ["Ga", 0.1667, 0.3333, 0.4662], ["Ga", 0.3333, 0.6667, 0.4662], ["Ga", 0.3333, 0.1667, 0.4662], ["Ga", 0.5, 0.5, 0.4662], ["Ga", 0.6667, 0.8333, 0.4662], ["Ga", 0.5, 0.0, 0.4662], ["Ga", 0.6667, 0.3333, 0.4662], ["Ga", 0.8333, 0.6667, 0.4662], ["Ga", 0.8333, 0.1667, 0.4662], ["N", 0.1667, 0.6667, 0.4532], ["N", 0.3333, 1.0, 0.4532], ["N", 0.1667, 0.1667, 0.4532], ["N", 0.3333, 0.5, 0.4532], ["N", 0.5, 0.8333, 0.4532], ["N", 0.5, 0.3333, 0.4532], ["N", 0.6667, 0.6667, 0.4532], ["N", 0.8333, 1.0, 0.4532], ["N", 0.6667, 0.1667, 0.4532], ["N", 0.8333, 0.5, 0.4532], ["N", 0.0, 0.8333, 0.4532], ["N", 1.0, 0.3333, 0.4532], ["Ga", 0.1667, 0.6667, 0.4132], ["Ga", 0.3333, 1.0, 0.4132], ["Ga", 0.1667, 0.1667, 0.4132], ["Ga", 0.3333, 0.5, 0.4132], ["Ga", 0.5, 0.8333, 0.4132], ["Ga", 0.5, 0.3333, 0.4132], ["Ga", 0.6667, 0.6667, 0.4132], ["Ga", 0.8333, 1.0, 0.4132], ["Ga", 0.6667, 0.1667, 0.4132], ["Ga", 0.8333, 0.5, 0.4132], ["Ga", 0.0, 0.8333, 0.4132], ["Ga", 1.0, 0.3333, 0.4132], ["N", 0.0, 0.5, 0.4002], ["N", 0.1667, 0.8333, 0.4002], ["N", 0.0, 0.0, 0.4002], ["N", 0.1667, 0.3333, 0.4002], ["N", 0.3333, 0.6667, 0.4002], ["N", 0.3333, 0.1667, 0.4002], ["N", 0.5, 0.5, 0.4002], ["N", 0.6667, 0.8333, 0.4002], ["N", 0.5, 0.0, 0.4002], ["N", 0.6667, 0.3333, 0.4002], ["N", 0.8333, 0.6667, 0.4002], ["N", 0.8333, 0.1667, 0.4002], ["Ga", 0.0, 0.5, 0.3603], ["Ga", 0.1667, 0.8333, 0.3603], ["Ga", 0.0, 0.0, 0.3603], ["Ga", 0.1667, 0.3333, 0.3603], ["Ga", 0.3333, 0.6667, 0.3603], ["Ga", 0.3333, 0.1667, 0.3603], ["Ga", 0.5, 0.5, 0.3603], ["Ga", 0.6667, 0.8333, 0.3603], ["Ga", 0.5, 0.0, 0.3603], ["Ga", 0.6667, 0.3333, 0.3603], ["Ga", 0.8333, 0.6667, 0.3603], ["Ga", 0.8333, 0.1667, 0.3603], ["N", 0.1667, 0.6667, 0.3472], ["N", 0.3333, 1.0, 0.3472], ["N", 0.1667, 0.1667, 0.3472], ["N", 0.3333, 0.5, 0.3472], ["N", 0.5, 0.8333, 0.3472], ["N", 0.5, 0.3333, 0.3472], ["N", 0.6667, 0.6667, 0.3472], ["N", 0.8333, 1.0, 0.3472], ["N", 0.6667, 0.1667, 0.3472], ["N", 0.8333, 0.5, 0.3472], ["N", 0.0, 0.8333, 0.3472], ["N", 1.0, 0.3333, 0.3472], ["H", 0.3333, 1.0, 0.3264], ["H", 0.1667, 0.1667, 0.3264], ["H", 0.3333, 0.5, 0.3264], ["H", 0.5, 0.8333, 0.3264], ["H", 0.6667, 0.6667, 0.3264], ["H", 0.6667, 0.1667, 0.3264], ["H", 0.8333, 0.5, 0.3264], ["H", 0.0, 0.8333, 0.3264], ["H", 1.0, 0.3333, 0.3264], ["Ga", 0.005, 0.5011, 0.9996], ["Ga", 0.1612, 0.8239, 0.0021], ["Ga", 0.0047, 0.0038, 0.0007], ["Ga", 0.1614, 0.3267, 0.0019], ["Ga", 0.3342, 0.6564, 0.9979], ["Ga", 0.3366, 0.1664, 0.0014], ["Ga", 0.5001, 0.501, 0.0028], ["Ga", 0.6676, 0.8346, 0.9993], ["Ga", 0.4918, 0.9973, 0.9997], ["Ga", 0.6661, 0.3357, 0.0023], ["Ga", 0.832, 0.6741, 0.9989], ["Ga", 0.8271, 0.1746, 0.9984], ["N", 0.173, 0.663, 0.0134], ["N", 0.3258, 0.9946, 0.014], ["N", 0.1709, 0.1664, 0.0142], ["N", 0.329, 0.4931, 0.0142], ["N", 0.4976, 0.8306, 0.0111], ["N", 0.5002, 0.3344, 0.0144], ["N", 0.6665, 0.669, 0.0139], ["N", 0.8351, 0.0078, 0.0112], ["N", 0.6585, 0.1632, 0.0136], ["N", 0.838, 0.5072, 0.0118], ["N", 0.9983, 0.835, 0.0136], ["N", 0.9962, 0.333, 0.0133], ["Ga", 0.1682, 0.6657, 0.0529], ["Ga", 0.3325, 0.9993, 0.0533], ["Ga", 0.1675, 0.1666, 0.0535], ["Ga", 0.3324, 0.4995, 0.0534], ["Ga", 0.4992, 0.8324, 0.0519], ["Ga", 0.4998, 0.3333, 0.0537], ["Ga", 0.6675, 0.6675, 0.0532], ["Ga", 0.8336, 0.0017, 0.052], ["Ga", 0.6657, 0.1655, 0.0531], ["Ga", 0.835, 0.5022, 0.0524], ["Ga", 0.9995, 0.8336, 0.0531], ["Ga", 0.999, 0.3332, 0.0529], ["N", 0.0, 0.5, 0.066], ["N", 0.1667, 0.8333, 0.066], ["N", 0.0, 0.0, 0.066], ["N", 0.1667, 0.3333, 0.066], ["N", 0.3333, 0.6667, 0.066], ["N", 0.3333, 0.1667, 0.066], ["N", 0.5, 0.5, 0.066], ["N", 0.6667, 0.8333, 0.066], ["N", 0.5, 0.0, 0.066], ["N", 0.6667, 0.3333, 0.066], ["N", 0.8333, 0.6667, 0.066], ["N", 0.8333, 0.1667, 0.066], ["Ga", 0.0, 0.5, 0.1059], ["Ga", 0.1667, 0.8333, 0.1059], ["Ga", 0.0, 0.0, 0.1059], ["Ga", 0.1667, 0.3333, 0.1059], ["Ga", 0.3333, 0.6667, 0.1059], ["Ga", 0.3333, 0.1667, 0.1059], ["Ga", 0.5, 0.5, 0.1059], ["Ga", 0.6667, 0.8333, 0.1059], ["Ga", 0.5, 0.0, 0.1059], ["Ga", 0.6667, 0.3333, 0.1059], ["Ga", 0.8333, 0.6667, 0.1059], ["Ga", 0.8333, 0.1667, 0.1059], ["N", 0.1667, 0.6667, 0.119], ["N", 0.3333, 1.0, 0.119], ["N", 0.1667, 0.1667, 0.119], ["N", 0.3333, 0.5, 0.119], ["N", 0.5, 0.8333, 0.119], ["N", 0.5, 0.3333, 0.119], ["N", 0.6667, 0.6667, 0.119], ["N", 0.8333, 1.0, 0.119], ["N", 0.6667, 0.1667, 0.119], ["N", 0.8333, 0.5, 0.119], ["N", 0.0, 0.8333, 0.119], ["N", 1.0, 0.3333, 0.119], ["Ga", 0.1667, 0.6667, 0.1589], ["Ga", 0.3333, 1.0, 0.1589], ["Ga", 0.1667, 0.1667, 0.1589], ["Ga", 0.3333, 0.5, 0.1589], ["Ga", 0.5, 0.8333, 0.1589], ["Ga", 0.5, 0.3333, 0.1589], ["Ga", 0.6667, 0.6667, 0.1589], ["Ga", 0.8333, 1.0, 0.1589], ["Ga", 0.6667, 0.1667, 0.1589], ["Ga", 0.8333, 0.5, 0.1589], ["Ga", 0.0, 0.8333, 0.1589], ["Ga", 1.0, 0.3333, 0.1589], ["N", 0.0, 0.5, 0.1719], ["N", 0.1667, 0.8333, 0.1719], ["N", 0.0, 0.0, 0.1719], ["N", 0.1667, 0.3333, 0.1719], ["N", 0.3333, 0.6667, 0.1719], ["N", 0.3333, 0.1667, 0.1719], ["N", 0.5, 0.5, 0.1719], ["N", 0.6667, 0.8333, 0.1719], ["N", 0.5, 0.0, 0.1719], ["N", 0.6667, 0.3333, 0.1719], ["N", 0.8333, 0.6667, 0.1719], ["N", 0.8333, 0.1667, 0.1719], ["Ga", 0.0, 0.5, 0.2118], ["Ga", 0.1667, 0.8333, 0.2118], ["Ga", 0.0, 0.0, 0.2118], ["Ga", 0.1667, 0.3333, 0.2118], ["Ga", 0.3333, 0.6667, 0.2118], ["Ga", 0.3333, 0.1667, 0.2118], ["Ga", 0.5, 0.5, 0.2118], ["Ga", 0.6667, 0.8333, 0.2118], ["Ga", 0.5, 0.0, 0.2118], ["Ga", 0.6667, 0.3333, 0.2118], ["Ga", 0.8333, 0.6667, 0.2118], ["Ga", 0.8333, 0.1667, 0.2118], ["N", 0.1667, 0.6667, 0.2249], ["N", 0.3333, 1.0, 0.2249], ["N", 0.1667, 0.1667, 0.2249], ["N", 0.3333, 0.5, 0.2249], ["N", 0.5, 0.8333, 0.2249], ["N", 0.5, 0.3333, 0.2249], ["N", 0.6667, 0.6667, 0.2249], ["N", 0.8333, 1.0, 0.2249], ["N", 0.6667, 0.1667, 0.2249], ["N", 0.8333, 0.5, 0.2249], ["N", 0.0, 0.8333, 0.2249], ["N", 1.0, 0.3333, 0.2249], ["H", 0.3333, 1.0, 0.2457], ["H", 0.1667, 0.1667, 0.2457], ["H", 0.3333, 0.5, 0.2457], ["H", 0.5, 0.8333, 0.2457], ["H", 0.6667, 0.6667, 0.2457], ["H", 0.6667, 0.1667, 0.2457], ["H", 0.8333, 0.5, 0.2457], ["H", 0.0, 0.8333, 0.2457], ["H", 1.0, 0.3333, 0.2457], ["Y", 0.8587, 0.5489, 0.6403], ["O", 0.8042, 0.2267, 0.9632], ["B", 0.6454, 0.5573, 0.8756], ["O", 0.6997, 0.0844, 0.8036], ["Y", 0.0598, 0.2207, 0.7271], ["B", 0.5771, 0.3569, 0.7732], ["O", 0.7617, 0.099, 0.6612], ["O", 0.1873, 0.8643, 0.6093], ["O", 0.3595, 0.7027, 0.6866], ["O", 0.941, 0.3286, 0.6497], ["O", 0.3668, 0.7562, 0.7647], ["O", 0.6656, 0.345, 0.9649], ["O", 0.5208, 0.9706, 0.6088], ["Y", 0.9211, 0.8475, 0.7837], ["O", 0.7587, 0.8795, 0.6696], ["O", 0.1679, 0.9401, 0.7361], ["B", 0.876, 0.9448, 0.8485], ["O", 0.9756, 0.0511, 0.7635], ["O", 0.8259, 0.8506, 0.9241], ["B", 0.399, 0.4024, 0.7061], ["O", 0.3846, 0.1938, 0.9036], ["B", 0.0605, 0.6418, 0.9504], ["O", 0.632, 0.5133, 0.8997], ["B", 0.9254, 0.3238, 0.6209], ["O", 0.2149, 0.2139, 0.755], ["B", 0.0294, 0.5194, 0.7316], ["O", 0.9277, 0.7792, 0.6469], ["O", 0.1522, 0.0421, 0.7895], ["Y", 0.5093, 0.3605, 0.9314], ["O", 0.4784, 0.2405, 0.7863], ["O", 0.0385, 0.5174, 0.9618], ["O", 0.6853, 0.8353, 0.9623], ["Y", 0.6079, 0.75, 0.8311], ["O", 0.2795, 0.9855, 0.9309], ["O", 0.1137, 0.8818, 0.6889], ["O", 0.4576, 0.6774, 0.8677], ["O", 0.0212, 0.321, 0.7683], ["O", 0.7223, 0.2972, 0.9237], ["O", 0.4947, 0.5042, 0.9652], ["O", 0.0393, 0.0198, 0.709], ["O", 0.9556, 0.4517, 0.6098], ["O", 0.3288, 0.6302, 0.6085], ["O", 0.662, 0.6013, 0.8515], ["B", 0.8948, 0.5403, 0.801], ["B", 0.3875, 0.5154, 0.952], ["O", 0.1127, 0.276, 0.9656], ["O", 0.3343, 0.9406, 0.7831], ["B", 0.8979, 0.2022, 0.6639], ["O", 0.8416, 0.4092, 0.8016], ["O", 0.6433, 0.5265, 0.6451], ["B", 0.3691, 0.0463, 0.9534], ["O", 0.2047, 0.045, 0.8485], ["Y", 0.5411, 0.6519, 0.6574], ["B", 0.7351, 0.287, 0.9514], ["B", 0.2499, 0.9923, 0.6213], ["O", 0.9123, 0.2783, 0.904], ["B", 0.2793, 0.5008, 0.62], ["Y", 0.0266, 0.8454, 0.9321], ["O", 0.3271, 0.5896, 0.962], ["B", 0.6998, 0.9558, 0.6619], ["O", 0.5669, 0.8813, 0.6494], ["B", 0.771, 0.2218, 0.9082], ["O", 0.6831, 0.089, 0.9016], ["O", 0.5123, 0.5288, 0.6967], ["O", 0.1529, 0.9912, 0.8951], ["O", 0.5714, 0.4784, 0.7753], ["B", 0.6706, 0.6198, 0.7722], ["B", 0.5712, 0.8952, 0.6204], ["Y", 0.334, 0.0727, 0.815], ["B", 0.2323, 0.9207, 0.673], ["O", 0.8668, 0.6877, 0.6047], ["O", 0.0515, 0.1615, 0.9241], ["B", 0.5817, 0.0021, 0.7273], ["O", 0.0434, 0.422, 0.7169], ["O", 0.319, 0.5019, 0.6471], ["B", 0.923, 0.8081, 0.62], ["B", 0.5975, 0.4648, 0.6201], ["O", 0.1849, 0.3754, 0.6088], ["B", 0.3424, 0.6655, 0.7869], ["O", 0.0469, 0.0289, 0.9632], ["O", 0.3137, 0.1203, 0.6097], ["O", 0.5163, 0.0709, 0.8358], ["O", 0.4716, 0.9883, 0.745], ["O", 0.7561, 0.9326, 0.8592], ["Y", 0.356, 0.1262, 0.7475], ["B", 0.1141, 0.1073, 0.7704], ["Y", 0.1765, 0.495, 0.6787], ["O", 0.6339, 0.8263, 0.6091], ["B", 0.6099, 0.0779, 0.8205], ["O", 0.5033, 0.4888, 0.6072], ["O", 0.9433, 0.67, 0.8009], ["B", 0.1091, 0.4623, 0.7711], ["O", 0.9708, 0.5914, 0.7199], ["O", 0.8049, 0.517, 0.6854], ["O", 0.3708, 0.1648, 0.9638], ["O", 0.4398, 0.9876, 0.9636], ["O", 0.1041, 0.7631, 0.9666], ["O", 0.7134, 0.0954, 0.7346], ["Y", 0.6713, 0.4949, 0.7202], ["B", 0.409, 0.8393, 0.691], ["Y", 0.8426, 0.0353, 0.9003], ["O", 0.7624, 0.6644, 0.7507], ["O", 0.5384, 0.9221, 0.7041], ["O", 0.341, 0.436, 0.9292], ["O", 0.3425, 0.9111, 0.6818], ["O", 0.8717, 0.1997, 0.6085], ["O", 0.9956, 0.1923, 0.6785], ["B", 0.1197, 0.0169, 0.8687], ["O", 0.0637, 0.5464, 0.7584], ["B", 0.1068, 0.9461, 0.7135], ["O", 0.2257, 0.5472, 0.8916], ["Y", 0.1118, 0.4052, 0.9264], ["Y", 0.994, 0.9831, 0.6651], ["B", 0.9427, 0.5691, 0.6921], ["Y", 0.7925, 0.2389, 0.77], ["B", 0.3884, 0.8883, 0.7654], ["O", 0.9872, 0.0038, 0.8679], ["O", 0.2324, 0.5259, 0.7847], ["O", 0.4421, 0.3145, 0.7182], ["O", 0.2295, 0.9917, 0.6501], ["B", 0.3417, 0.613, 0.8795], ["O", 0.685, 0.7133, 0.7912], ["O", 0.9667, 0.9426, 0.6116], ["B", 0.7729, 0.8013, 0.9497], ["O", 0.0329, 0.6544, 0.9245], ["O", 0.0364, 0.5912, 0.6724], ["O", 0.6648, 0.3446, 0.7544], ["B", 0.2837, 0.0671, 0.9084], ["O", 0.8319, 0.7274, 0.9623], ["O", 0.8779, 0.8949, 0.8241], ["O", 0.6654, 0.3958, 0.6098], ["O", 0.4255, 0.708, 0.8085], ["B", 0.0719, 0.1533, 0.9509], ["O", 0.2639, 0.3732, 0.7046]]}, "structure_after_r2scan": {"lattice_angstrom": [[9.567, 5.524, 0.0], [-9.567, 5.524, 0.0], [0.0, 0.0, 49.041]], "sites_fractional": [["Ga", 0.9971, 0.4958, 0.5717], ["Ga", 0.1722, 0.8371, 0.5719], ["Ga", 0.9977, 0.996, 0.5737], ["Ga", 0.1702, 0.338, 0.5723], ["Ga", 0.3332, 0.6625, 0.5719], ["Ga", 0.3323, 0.1605, 0.5728], ["Ga", 0.4978, 0.497, 0.5698], ["Ga", 0.6624, 0.831, 0.572], ["Ga", 0.5032, 0.9971, 0.5724], ["Ga", 0.6647, 0.3403, 0.5733], ["Ga", 0.8382, 0.6707, 0.568], ["Ga", 0.8375, 0.1712, 0.5719], ["N", 0.1646, 0.6648, 0.5603], ["N", 0.3396, 0.9995, 0.5584], ["N", 0.1645, 0.1651, 0.561], ["N", 0.3347, 0.4992, 0.5573], ["N", 0.4972, 0.8295, 0.5581], ["N", 0.4961, 0.3276, 0.5587], ["N", 0.6675, 0.6676, 0.5586], ["N", 0.8327, 0.0, 0.5602], ["N", 0.6686, 0.1722, 0.5608], ["N", 0.8333, 0.4997, 0.5584], ["N", 0.0071, 0.839, 0.5578], ["N", 0.0035, 0.3351, 0.5581], ["Ga", 0.1665, 0.6666, 0.5198], ["Ga", 0.3346, 0.0002, 0.5192], ["Ga", 0.1663, 0.1665, 0.5203], ["Ga", 0.3331, 0.4999, 0.5186], ["Ga", 0.4992, 0.8328, 0.519], ["Ga", 0.4993, 0.3317, 0.5192], ["Ga", 0.6662, 0.6672, 0.5188], ["Ga", 0.8337, 0.0001, 0.5198], ["Ga", 0.6666, 0.1677, 0.5201], ["Ga", 0.8331, 0.4989, 0.5189], ["Ga", 0.0022, 0.8355, 0.5187], ["Ga", 0.001, 0.3337, 0.5189], ["N", 0.0, 0.5, 0.5061], ["N", 0.1667, 0.8333, 0.5061], ["N", 0.0, 0.0, 0.5061], ["N", 0.1667, 0.3333, 0.5061], ["N", 0.3333, 0.6667, 0.5061], ["N", 0.3333, 0.1667, 0.5061], ["N", 0.5, 0.5, 0.5061], ["N", 0.6667, 0.8333, 0.5061], ["N", 0.5, 0.0, 0.5061], ["N", 0.6667, 0.3333, 0.5061], ["N", 0.8333, 0.6667, 0.5061], ["N", 0.8333, 0.1667, 0.5061], ["Ga", 0.0, 0.5, 0.4662], ["Ga", 0.1667, 0.8333, 0.4662], ["Ga", 0.0, 0.0, 0.4662], ["Ga", 0.1667, 0.3333, 0.4662], ["Ga", 0.3333, 0.6667, 0.4662], ["Ga", 0.3333, 0.1667, 0.4662], ["Ga", 0.5, 0.5, 0.4662], ["Ga", 0.6667, 0.8333, 0.4662], ["Ga", 0.5, 0.0, 0.4662], ["Ga", 0.6667, 0.3333, 0.4662], ["Ga", 0.8333, 0.6667, 0.4662], ["Ga", 0.8333, 0.1667, 0.4662], ["N", 0.1667, 0.6667, 0.4532], ["N", 0.3333, 1.0, 0.4532], ["N", 0.1667, 0.1667, 0.4532], ["N", 0.3333, 0.5, 0.4532], ["N", 0.5, 0.8333, 0.4532], ["N", 0.5, 0.3333, 0.4532], ["N", 0.6667, 0.6667, 0.4532], ["N", 0.8333, 1.0, 0.4532], ["N", 0.6667, 0.1667, 0.4532], ["N", 0.8333, 0.5, 0.4532], ["N", 0.0, 0.8333, 0.4532], ["N", 1.0, 0.3333, 0.4532], ["Ga", 0.1667, 0.6667, 0.4132], ["Ga", 0.3333, 1.0, 0.4132], ["Ga", 0.1667, 0.1667, 0.4132], ["Ga", 0.3333, 0.5, 0.4132], ["Ga", 0.5, 0.8333, 0.4132], ["Ga", 0.5, 0.3333, 0.4132], ["Ga", 0.6667, 0.6667, 0.4132], ["Ga", 0.8333, 1.0, 0.4132], ["Ga", 0.6667, 0.1667, 0.4132], ["Ga", 0.8333, 0.5, 0.4132], ["Ga", 0.0, 0.8333, 0.4132], ["Ga", 1.0, 0.3333, 0.4132], ["N", 0.0, 0.5, 0.4002], ["N", 0.1667, 0.8333, 0.4002], ["N", 0.0, 0.0, 0.4002], ["N", 0.1667, 0.3333, 0.4002], ["N", 0.3333, 0.6667, 0.4002], ["N", 0.3333, 0.1667, 0.4002], ["N", 0.5, 0.5, 0.4002], ["N", 0.6667, 0.8333, 0.4002], ["N", 0.5, 0.0, 0.4002], ["N", 0.6667, 0.3333, 0.4002], ["N", 0.8333, 0.6667, 0.4002], ["N", 0.8333, 0.1667, 0.4002], ["Ga", 0.0, 0.5, 0.3603], ["Ga", 0.1667, 0.8333, 0.3603], ["Ga", 0.0, 0.0, 0.3603], ["Ga", 0.1667, 0.3333, 0.3603], ["Ga", 0.3333, 0.6667, 0.3603], ["Ga", 0.3333, 0.1667, 0.3603], ["Ga", 0.5, 0.5, 0.3603], ["Ga", 0.6667, 0.8333, 0.3603], ["Ga", 0.5, 0.0, 0.3603], ["Ga", 0.6667, 0.3333, 0.3603], ["Ga", 0.8333, 0.6667, 0.3603], ["Ga", 0.8333, 0.1667, 0.3603], ["N", 0.1667, 0.6667, 0.3472], ["N", 0.3333, 1.0, 0.3472], ["N", 0.1667, 0.1667, 0.3472], ["N", 0.3333, 0.5, 0.3472], ["N", 0.5, 0.8333, 0.3472], ["N", 0.5, 0.3333, 0.3472], ["N", 0.6667, 0.6667, 0.3472], ["N", 0.8333, 1.0, 0.3472], ["N", 0.6667, 0.1667, 0.3472], ["N", 0.8333, 0.5, 0.3472], ["N", 0.0, 0.8333, 0.3472], ["N", 1.0, 0.3333, 0.3472], ["H", 0.3333, 1.0, 0.3264], ["H", 0.1667, 0.1667, 0.3264], ["H", 0.3333, 0.5, 0.3264], ["H", 0.5, 0.8333, 0.3264], ["H", 0.6667, 0.6667, 0.3264], ["H", 0.6667, 0.1667, 0.3264], ["H", 0.8333, 0.5, 0.3264], ["H", 0.0, 0.8333, 0.3264], ["H", 1.0, 0.3333, 0.3264], ["Ga", 0.0048, 0.5015, 0.9995], ["Ga", 0.1609, 0.8239, 0.0021], ["Ga", 0.0048, 0.004, 0.0008], ["Ga", 0.1611, 0.3266, 0.0019], ["Ga", 0.334, 0.6567, 0.9979], ["Ga", 0.3371, 0.1667, 0.0012], ["Ga", 0.4998, 0.5013, 0.0027], ["Ga", 0.6681, 0.8349, 0.9991], ["Ga", 0.4922, 0.9975, 0.9996], ["Ga", 0.6665, 0.3364, 0.0023], ["Ga", 0.8319, 0.6741, 0.999], ["Ga", 0.8268, 0.1753, 0.9984], ["N", 0.1729, 0.6632, 0.0134], ["N", 0.3259, 0.9947, 0.0138], ["N", 0.1714, 0.1665, 0.0142], ["N", 0.3288, 0.4932, 0.0142], ["N", 0.4981, 0.8309, 0.011], ["N", 0.5003, 0.3349, 0.0143], ["N", 0.6665, 0.6692, 0.0138], ["N", 0.8354, 0.0083, 0.0111], ["N", 0.6586, 0.1638, 0.0136], ["N", 0.8384, 0.5077, 0.0119], ["N", 0.9983, 0.8351, 0.0136], ["N", 0.9961, 0.3333, 0.0132], ["Ga", 0.1682, 0.6657, 0.0529], ["Ga", 0.3325, 0.9993, 0.0532], ["Ga", 0.1676, 0.1667, 0.0535], ["Ga", 0.3324, 0.4995, 0.0534], ["Ga", 0.4993, 0.8325, 0.0519], ["Ga", 0.4997, 0.3334, 0.0537], ["Ga", 0.6674, 0.6675, 0.0532], ["Ga", 0.8335, 0.0017, 0.052], ["Ga", 0.6656, 0.1655, 0.053], ["Ga", 0.8351, 0.5023, 0.0524], ["Ga", 0.9995, 0.8335, 0.0531], ["Ga", 0.9989, 0.3333, 0.0529], ["N", 0.0, 0.5, 0.066], ["N", 0.1667, 0.8333, 0.066], ["N", 0.0, 0.0, 0.066], ["N", 0.1667, 0.3333, 0.066], ["N", 0.3333, 0.6667, 0.066], ["N", 0.3333, 0.1667, 0.066], ["N", 0.5, 0.5, 0.066], ["N", 0.6667, 0.8333, 0.066], ["N", 0.5, 0.0, 0.066], ["N", 0.6667, 0.3333, 0.066], ["N", 0.8333, 0.6667, 0.066], ["N", 0.8333, 0.1667, 0.066], ["Ga", 0.0, 0.5, 0.1059], ["Ga", 0.1667, 0.8333, 0.1059], ["Ga", 0.0, 0.0, 0.1059], ["Ga", 0.1667, 0.3333, 0.1059], ["Ga", 0.3333, 0.6667, 0.1059], ["Ga", 0.3333, 0.1667, 0.1059], ["Ga", 0.5, 0.5, 0.1059], ["Ga", 0.6667, 0.8333, 0.1059], ["Ga", 0.5, 0.0, 0.1059], ["Ga", 0.6667, 0.3333, 0.1059], ["Ga", 0.8333, 0.6667, 0.1059], ["Ga", 0.8333, 0.1667, 0.1059], ["N", 0.1667, 0.6667, 0.119], ["N", 0.3333, 1.0, 0.119], ["N", 0.1667, 0.1667, 0.119], ["N", 0.3333, 0.5, 0.119], ["N", 0.5, 0.8333, 0.119], ["N", 0.5, 0.3333, 0.119], ["N", 0.6667, 0.6667, 0.119], ["N", 0.8333, 1.0, 0.119], ["N", 0.6667, 0.1667, 0.119], ["N", 0.8333, 0.5, 0.119], ["N", 0.0, 0.8333, 0.119], ["N", 1.0, 0.3333, 0.119], ["Ga", 0.1667, 0.6667, 0.1589], ["Ga", 0.3333, 1.0, 0.1589], ["Ga", 0.1667, 0.1667, 0.1589], ["Ga", 0.3333, 0.5, 0.1589], ["Ga", 0.5, 0.8333, 0.1589], ["Ga", 0.5, 0.3333, 0.1589], ["Ga", 0.6667, 0.6667, 0.1589], ["Ga", 0.8333, 1.0, 0.1589], ["Ga", 0.6667, 0.1667, 0.1589], ["Ga", 0.8333, 0.5, 0.1589], ["Ga", 0.0, 0.8333, 0.1589], ["Ga", 1.0, 0.3333, 0.1589], ["N", 0.0, 0.5, 0.1719], ["N", 0.1667, 0.8333, 0.1719], ["N", 0.0, 0.0, 0.1719], ["N", 0.1667, 0.3333, 0.1719], ["N", 0.3333, 0.6667, 0.1719], ["N", 0.3333, 0.1667, 0.1719], ["N", 0.5, 0.5, 0.1719], ["N", 0.6667, 0.8333, 0.1719], ["N", 0.5, 0.0, 0.1719], ["N", 0.6667, 0.3333, 0.1719], ["N", 0.8333, 0.6667, 0.1719], ["N", 0.8333, 0.1667, 0.1719], ["Ga", 0.0, 0.5, 0.2118], ["Ga", 0.1667, 0.8333, 0.2118], ["Ga", 0.0, 0.0, 0.2118], ["Ga", 0.1667, 0.3333, 0.2118], ["Ga", 0.3333, 0.6667, 0.2118], ["Ga", 0.3333, 0.1667, 0.2118], ["Ga", 0.5, 0.5, 0.2118], ["Ga", 0.6667, 0.8333, 0.2118], ["Ga", 0.5, 0.0, 0.2118], ["Ga", 0.6667, 0.3333, 0.2118], ["Ga", 0.8333, 0.6667, 0.2118], ["Ga", 0.8333, 0.1667, 0.2118], ["N", 0.1667, 0.6667, 0.2249], ["N", 0.3333, 1.0, 0.2249], ["N", 0.1667, 0.1667, 0.2249], ["N", 0.3333, 0.5, 0.2249], ["N", 0.5, 0.8333, 0.2249], ["N", 0.5, 0.3333, 0.2249], ["N", 0.6667, 0.6667, 0.2249], ["N", 0.8333, 1.0, 0.2249], ["N", 0.6667, 0.1667, 0.2249], ["N", 0.8333, 0.5, 0.2249], ["N", 0.0, 0.8333, 0.2249], ["N", 1.0, 0.3333, 0.2249], ["H", 0.3333, 1.0, 0.2457], ["H", 0.1667, 0.1667, 0.2457], ["H", 0.3333, 0.5, 0.2457], ["H", 0.5, 0.8333, 0.2457], ["H", 0.6667, 0.6667, 0.2457], ["H", 0.6667, 0.1667, 0.2457], ["H", 0.8333, 0.5, 0.2457], ["H", 0.0, 0.8333, 0.2457], ["H", 1.0, 0.3333, 0.2457], ["Y", 0.8587, 0.5535, 0.6399], ["O", 0.8035, 0.2269, 0.963], ["B", 0.6567, 0.562, 0.8768], ["O", 0.7082, 0.0991, 0.8051], ["Y", 0.0721, 0.2276, 0.7275], ["B", 0.5846, 0.3596, 0.7767], ["O", 0.775, 0.1093, 0.6614], ["O", 0.1921, 0.8646, 0.6091], ["O", 0.3756, 0.7049, 0.686], ["O", 0.9557, 0.3366, 0.6493], ["O", 0.3798, 0.7654, 0.7655], ["O", 0.6661, 0.3469, 0.965], ["O", 0.5243, 0.9743, 0.609], ["Y", 0.926, 0.8571, 0.7848], ["O", 0.7716, 0.8901, 0.6695], ["O", 0.1878, 0.9529, 0.7355], ["B", 0.8788, 0.9514, 0.8495], ["O", 0.9845, 0.0598, 0.7641], ["O", 0.8259, 0.847, 0.9239], ["B", 0.4105, 0.41, 0.7075], ["O", 0.3849, 0.1969, 0.9041], ["B", 0.0616, 0.6429, 0.9503], ["O", 0.6386, 0.518, 0.901], ["B", 0.9327, 0.3308, 0.6207], ["O", 0.2245, 0.2212, 0.7558], ["B", 0.0344, 0.5197, 0.7316], ["O", 0.9389, 0.7861, 0.647], ["O", 0.1599, 0.046, 0.7897], ["Y", 0.5099, 0.3623, 0.9317], ["O", 0.4837, 0.2436, 0.7896], ["O", 0.0385, 0.518, 0.9617], ["O", 0.6863, 0.8342, 0.9621], ["Y", 0.6098, 0.747, 0.8326], ["O", 0.2822, 0.9861, 0.9307], ["O", 0.1259, 0.8907, 0.6886], ["O", 0.4524, 0.6513, 0.8678], ["O", 0.0332, 0.3319, 0.7685], ["O", 0.7148, 0.2919, 0.9238], ["O", 0.4932, 0.5042, 0.9651], ["O", 0.0536, 0.0292, 0.7091], ["O", 0.9593, 0.4578, 0.6097], ["O", 0.3351, 0.6322, 0.6086], ["O", 0.6786, 0.6068, 0.8528], ["B", 0.9164, 0.5596, 0.8005], ["B", 0.3862, 0.5163, 0.952], ["O", 0.1129, 0.275, 0.9656], ["O", 0.3448, 0.9482, 0.784], ["B", 0.912, 0.2111, 0.6635], ["O", 0.8605, 0.4283, 0.8002], ["O", 0.6463, 0.5389, 0.6441], ["B", 0.3711, 0.0475, 0.9533], ["O", 0.2104, 0.0713, 0.8495], ["Y", 0.5441, 0.6594, 0.6595], ["B", 0.7325, 0.2862, 0.9514], ["B", 0.2597, 0.9928, 0.6211], ["O", 0.9062, 0.2744, 0.9046], ["B", 0.2862, 0.5027, 0.62], ["Y", 0.028, 0.8458, 0.9317], ["O", 0.3269, 0.5915, 0.9619], ["B", 0.7125, 0.9659, 0.6617], ["O", 0.5785, 0.8922, 0.6499], ["B", 0.7644, 0.2169, 0.9084], ["O", 0.6775, 0.084, 0.9015], ["O", 0.5254, 0.5352, 0.6983], ["O", 0.1548, 0.9941, 0.8952], ["O", 0.5854, 0.4829, 0.7805], ["B", 0.6789, 0.6225, 0.7748], ["B", 0.5778, 0.9018, 0.6206], ["Y", 0.3345, 0.0738, 0.8167], ["B", 0.245, 0.923, 0.6733], ["O", 0.872, 0.6944, 0.6047], ["O", 0.0491, 0.1597, 0.9243], ["B", 0.5912, 0.0076, 0.7284], ["O", 0.0541, 0.4263, 0.717], ["O", 0.3264, 0.5042, 0.6471], ["B", 0.9317, 0.8148, 0.6201], ["B", 0.5971, 0.4698, 0.6199], ["O", 0.1888, 0.3779, 0.6089], ["B", 0.3532, 0.6753, 0.7877], ["O", 0.046, 0.0272, 0.9632], ["O", 0.3213, 0.1208, 0.6094], ["O", 0.5167, 0.0689, 0.8369], ["O", 0.4822, 0.9964, 0.7459], ["O", 0.7553, 0.9325, 0.8598], ["Y", 0.3688, 0.136, 0.7496], ["B", 0.123, 0.1145, 0.7711], ["Y", 0.1827, 0.4961, 0.6784], ["O", 0.6397, 0.8324, 0.6093], ["B", 0.614, 0.0835, 0.8218], ["O", 0.4971, 0.4832, 0.6067], ["O", 0.9675, 0.6898, 0.8008], ["B", 0.1228, 0.473, 0.771], ["O", 0.9572, 0.5749, 0.7205], ["O", 0.8026, 0.5166, 0.6847], ["O", 0.3711, 0.1654, 0.9635], ["O", 0.4437, 0.9909, 0.9634], ["O", 0.1066, 0.7651, 0.9663], ["O", 0.7227, 0.1038, 0.7353], ["Y", 0.6815, 0.496, 0.7217], ["B", 0.4207, 0.8405, 0.6919], ["Y", 0.8376, 0.0321, 0.9013], ["O", 0.7669, 0.6632, 0.7528], ["O", 0.5477, 0.9223, 0.7058], ["O", 0.3392, 0.437, 0.9292], ["O", 0.3498, 0.9079, 0.6834], ["O", 0.8754, 0.206, 0.6085], ["O", 0.0105, 0.2017, 0.678], ["B", 0.1226, 0.0305, 0.8697], ["O", 0.0804, 0.5579, 0.7576], ["B", 0.1231, 0.9573, 0.7133], ["O", 0.2152, 0.5289, 0.89], ["Y", 0.107, 0.4005, 0.9264], ["Y", 0.0059, 0.9901, 0.6649], ["B", 0.9382, 0.5619, 0.6922], ["Y", 0.8031, 0.2466, 0.771], ["B", 0.3992, 0.8968, 0.7662], ["O", 0.9878, 0.0118, 0.8692], ["O", 0.2441, 0.5356, 0.7854], ["O", 0.4521, 0.3222, 0.7203], ["O", 0.2487, 0.9932, 0.65], ["B", 0.3343, 0.5899, 0.8789], ["O", 0.6915, 0.7211, 0.7925], ["O", 0.9758, 0.9496, 0.6118], ["B", 0.7733, 0.7987, 0.9497], ["O", 0.0335, 0.6547, 0.9243], ["O", 0.0369, 0.5884, 0.6734], ["O", 0.6648, 0.3429, 0.7567], ["B", 0.2848, 0.0693, 0.9087], ["O", 0.8324, 0.7251, 0.9622], ["O", 0.8875, 0.9063, 0.825], ["O", 0.6686, 0.403, 0.6099], ["O", 0.4344, 0.7187, 0.8097], ["B", 0.0711, 0.1519, 0.9511], ["O", 0.2757, 0.3806, 0.705]]}, "definitions": "The barrier for holes is the channel's valence edge less the insulator's, and that for electrons is the insulator's conduction edge less the channel's. By our own rule, the glass's valence edge passes over one filled level for every 20 anions, which in oxides usually puts it 0.2 to 0.7 eV under the highest, and with nitrogen can put it further. Its conduction edge passes over up to as many empty levels that are spread over fewer than ten atoms.", "run_times": ["r²SCAN and HSE06 on the channel's crystal (4 atoms): 11 s on 16 vCPUs (Intel Xeon).", "melt, quench and vibrations of the glass with PET-MAD, 6 runs (125 atoms): 1,434 to 1,742 s each on 4 vCPUs (Intel Xeon).", "r²SCAN relaxation of the glass in the DFT code, 6 runs (125 atoms): 213 to 490 s each on 16 vCPUs (AMD EPYC, Intel Xeon).", "levels of the glass in the DFT code, once with HSE06 and twice with dielectric-dependent PBE0, 6 runs (125 atoms): 249 to 910 s each on 16 vCPUs (AMD EPYC, Intel Xeon).", "melt and quench of the insulator on the channel with PET-MAD, 10 runs (302 atoms): 720 to 1,773 s each on 16 vCPUs (AMD EPYC, Intel Xeon).", "r²SCAN relaxation of the stack in the DFT code, 10 runs (392 atoms): 512 to 1,611 s each on 16 vCPUs (AMD EPYC, Intel Xeon)."]}